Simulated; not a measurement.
{"formula": "C14H32B2MnO18", "space_group": "P-1", "property": "orbital make-up of the electronic states", "method": {"name": "r²SCAN+rVV10, with Löwdin's projections of the states", "program": "our DFT code", "known_error": "In our tests on 61 crystals, our DFT code and VASP agreed within 0.05 eV on a centre and 1 point on a share nine times in ten, but another choice of orbitals often changes a share by 10 to 60% of itself, and typically moves a centre by 0.1 eV, or by 0.3 for an early metal's d and 0.7 for a metal's p."}, "notes": ["Our DFT code projects the states on free atoms' orbitals, made orthogonal by Löwdin's method, and our own script averages over energy, so counts and shares are approximate.", "A shell's centre is the mean energy of the middle 80% of its filled states, over all its element's atoms, and its marks are the means around their 10% and 90% points. Its count includes its share of the bonds, so a formally empty shell has one too.", "Energies are from the valence-band top, and states are counted down to −12 eV. A shell may have gaps between its marks, so its centre is a mean and needn't be a level. Weight in a distant band can pull a mark far out, and the centre too.", "The shares of the highest filled and the lowest empty state are means over any states that are degenerate with them. Those within 0.3 eV can differ, since a flatter band nearby can outweigh that state.", "The rest of the states lies in shells that aren't named, such as most elements' outer s, or in no orbital, as between the atoms. Most metals' empty p shells aren't projected on, so their neighbours' counts and shares take in part of that weight.", "The remaining notes are on the crystal's structure and ground state.", "Without a U, the gap in r²SCAN+rVV10 of a compound with moments on an open d shell can be several times too narrow.", "r²SCAN+rVV10 can choose the wrong magnetic order, or give one to a crystal that really has none."], "caution": "Some of these results are doubtful; see the notes after them.", "structure": {"cell": {"a": 6.556, "b": 9.564, "c": 9.76, "alpha": 98.44, "beta": 92.1, "gamma": 107.3}, "sites": [["Mn", "1a", 0, 0, 0], ["H", "2i", 0.007, 0.8933, 0.3698], ["H", "2i", 0.0736, 0.2867, 0.9565], ["H", "2i", 0.1745, 0.7849, 0.0578], ["H", "2i", 0.1803, 0.2247, 0.2488], ["H", "2i", 0.184, 0.0641, 0.2718], ["H", "2i", 0.1895, 0.3273, 0.5178], ["H", "2i", 0.2114, 0.839, 0.3604], ["H", "2i", 0.2065, 0.3307, 0.7714], ["H", "2i", 0.2354, 0.4395, 0.1857], ["H", "2i", 0.239, 0.0234, 0.5495], ["H", "2i", 0.2842, 0.0464, 0.8084], ["H", "2i", 0.3422, 0.6831, 0.2186], ["H", "2i", 0.3951, 0.1711, 0.6355], ["H", "2i", 0.3636, 0.8027, 0.5875], ["H", "2i", 0.3743, 0.8058, 0.8394], ["H", "2i", 0.4202, 0.1378, 0.943], ["B", "2i", 0.2762, 0.56, 0.3722], ["C", "2i", 0.23, 0.4324, 0.5884], ["C", "2i", 0.2381, 0.4336, 0.7305], ["C", "2i", 0.2764, 0.5645, 0.5332], ["C", "2i", 0.2915, 0.5682, 0.8224], ["C", "2i", 0.3033, 0.5689, 0.975], ["C", "2i", 0.3278, 0.6982, 0.6266], ["C", "2i", 0.3348, 0.7008, 0.7694], ["O", "2i", 0.041, 0.8093, 0.0701], ["O", "2i", 0.1497, 0.1215, 0.2045], ["O", "2i", 0.1636, 0.9258, 0.388], ["O", "2i", 0.2235, 0.4277, 0.2852], ["O", "2i", 0.2475, 0.4475, 0.0202], ["O", "2i", 0.2623, 0.0917, 0.639], ["O", "2i", 0.3067, 0.045, 0.9081], ["O", "2i", 0.3346, 0.6933, 0.3222], ["O", "2i", 0.3682, 0.6934, 0.0564]], "relaxed_in": "r²SCAN+rVV10", "starting_structure": "a measured one from the Crystallography Open Database"}, "values": {"filled_shells": {"Mn 3d": {"electrons_per_atom": 5.2, "centre_eV": -1.56, "lower_mark_eV": -5.2, "upper_mark_eV": -0.1}, "H 1s": {"electrons_per_atom": 0.4, "centre_eV": -8.24, "lower_mark_eV": -10.3, "upper_mark_eV": -4.7}, "B 2p": {"electrons_per_atom": 1.2, "centre_eV": -6.26, "lower_mark_eV": -9.5, "upper_mark_eV": -3.9}, "C 2p": {"electrons_per_atom": 2.6, "centre_eV": -5.65, "lower_mark_eV": -10.0, "upper_mark_eV": -2.3}, "O 2p": {"electrons_per_atom": 4.9, "centre_eV": -5.71, "lower_mark_eV": -9.6, "upper_mark_eV": -3.1}}, "shares_within_0.3_eV_of_the_valence_band_top_percent": {"Mn 3d": 72, "O 2p": 23, "H 1s": 1, "the rest": 5}, "shares_within_0.3_eV_of_the_conduction_band_bottom_percent": {"C 2p": 71, "O 2p": 17, "B 2p": 7, "H 1s": 1, "the rest": 4}, "shares_of_the_highest_filled_state_percent": {"Mn 3d": 71, "O 2p": 24, "the rest": 5}, "shares_of_the_lowest_empty_state_percent": {"C 2p": 71, "O 2p": 16, "B 2p": 9, "the rest": 4}, "other_spins_edge_below_the_valence_band_top_eV": 1.8, "other_spins_edge_above_the_conduction_band_bottom_eV": 0.0, "top_and_bottom_have_opposite_spins": false}, "ground_state": {"method": "r²SCAN+rVV10", "program": "our DFT code", "energy_above_hull_meV_per_atom": 99, "magnetic_order": "ferromagnetic", "kind_of_order_is_decided_in_this_method": false}, "notes_on_the_results": {"notes": ["What a shell has below the lowest energy that is counted, as in the 2s bands of N, O and F, is left out, so its count can be short. That limit may run through a band here, so the marks and centres of H 1s may depend on it.", "The remaining notes are on the crystal's structure and ground state.", "Its volume ends 6% smaller than in the measured structure from which it began. The calculation leaves out thermal and zero-point expansion.", "The magnetic order is undecided, since the lowest states are too close to rank with confidence."]}, "run_times": {"this_property": ["Our DFT code, r²SCAN+rVV10 single point with density of states (67 atoms, 36 k-points, 324-point k-mesh for the density of states, spin-polarised): 9.1 min on 16 vCPUs (AMD EPYC)."]}}